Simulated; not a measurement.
{"formula": "WFe2Pt9", "space_group": "P4/mmm", "property": "orbital make-up of the electronic states", "method": {"name": "r²SCAN, with Löwdin's projections of the states", "program": "our DFT code", "known_error": "In our tests on 61 crystals, our DFT code and VASP agreed within 0.05 eV on a centre and 1 point on a share nine times in ten, but another choice of orbitals often changes a share by 10 to 60% of itself, and typically moves a centre by 0.1 eV, or by 0.3 for an early metal's d and 0.7 for a metal's p."}, "notes": ["Our DFT code projects the states on free atoms' orbitals, made orthogonal by Löwdin's method, and our own script averages over energy, so counts and shares are approximate.", "A shell's centre is the mean energy of the middle 80% of its filled states, over all its element's atoms, and its marks are the means around their 10% and 90% points. Its count includes its share of the bonds, so a formally empty shell has one too.", "Energies are from the Fermi level, and states are counted down to −12 eV, or −17 for W 5d. A shell may have gaps between its marks, so its centre is a mean and needn't be a level. Weight in a distant band can pull a mark far out, and the centre too.", "Densities of states are of both spins, and are converged to about 5%, except beside narrow peaks and in dips. Those at the Fermi level are averaged over about 0.1 eV, so beside a steep edge they take in its tail.", "The rest of the states lies in shells that aren't named, such as most elements' outer s, or in no orbital, as between the atoms. Most metals' empty p shells aren't projected on, so their neighbours' counts and shares take in part of that weight.", "These states are calculated without spin–orbit coupling, which would split Pt 5d and W 5d.", "The remaining notes are on the crystal's structure and ground state.", "r²SCAN puts the magnetic metals Cr, Fe and Co too low in energy beside many of their compounds, so one that has been made can seem unstable, most of all where that element is among its competing phases.", "r²SCAN can give a metal moments that are too large, or that the real one lacks, and can choose the wrong order."], "structure": {"cell": {"a": 3.908, "c": 11.707}, "sites": [["W", "1a", 0, 0, 0], ["Fe", "2g", 0, 0, 0.3415], ["Pt", "1c", 0.5, 0.5, 0], ["Pt", "2e", 0, 0.5, 0.5], ["Pt", "2h", 0.5, 0.5, 0.333], ["Pt", "4i", 0, 0.5, 0.1648]], "relaxed_in": "r²SCAN", "starting_structure": "a calculated one from the Alexandria database"}, "values": {"filled_shells": {"W 5d": {"electrons_per_atom": 4.8, "centre_eV": -4.19, "lower_mark_eV": -7.2, "upper_mark_eV": -0.8}, "Fe 3d": {"electrons_per_atom": 6.4, "centre_eV": -4.18, "lower_mark_eV": -6.2, "upper_mark_eV": -1.4}, "Pt 5d": {"electrons_per_atom": 9.0, "centre_eV": -3.94, "lower_mark_eV": -6.6, "upper_mark_eV": -1.3}}, "states_at_the_fermi_level_per_eV_per_atom": 0.67, "mean_states_per_eV_per_atom_in_ranges_from_the_fermi_level": {"−1.5 to 0 eV": 0.72, "−0.3 to 0 eV": 0.62, "0 to 0.3 eV": 0.74, "0 to 1.5 eV": 0.97}, "shares_at_the_fermi_level_percent": {"Pt 5d": 55, "Fe 3d": 20, "W 5d": 20, "the rest": 5}, "states_at_the_fermi_level_per_eV_per_atom_of_its_element": {"W 5d": 1.57, "Fe 3d": 0.82, "Pt 5d": 0.49}}, "ground_state": {"method": "r²SCAN", "program": "our DFT code", "energy_above_hull_meV_per_atom": 25, "magnetic_order": "antiferromagnetic"}, "notes_on_the_results": {"notes": ["Within 1.5 eV of the Fermi level the density of states, per eV and atom and averaged over about 0.1 eV, is highest (1.49) at +0.70 eV. It stays above half of that from +0.18 to +1.33 eV. Within 1.5 eV of the Fermi level it is lowest (0.58) at the upper end of that range."]}, "run_times": {"this_property": ["Our DFT code, r²SCAN single point with density of states (24 atoms, 225 k-points, 1,377-point k-mesh for the density of states, spin-polarised): 6.6 min on 16 vCPUs (Intel Xeon)."]}}